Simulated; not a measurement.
{"formula": "Cd2UO5", "space_group": "C2/c", "property": "dielectric response", "method": {"name": "r²SCAN perturbation theory, at 0 K", "program": "dft", "known_error": "In our tests against measurements, in r²SCAN, electronic permittivities under 5, in transition metals' compounds, were typically 10% off (4 crystals), and static ones under 20 were 4% off (85, mostly measured at room temperature), but no tested crystal had Pa or a heavier actinide."}, "notes": ["The indices and the reflectance, at normal incidence, hold well below the gap and above the vibrations, and the polarisability is by Clausius and Mossotti's relation. A single permittivity is a mean over directions, and the single index and the reflectance follow from the mean electronic permittivity. The principal indices are listed lowest first, and the birefringence is their spread.", "Tensors have x along a and y in the plane of a and b, and a Born tensor is that of the atom at its site's listed position, with a row for each direction of the field. An element's sites are numbered in the structure's order.", "The listed frequencies are harmonic, at Γ and transverse, with each degenerate set given once. Stability away from Γ wasn't calculated.", "The values leave out spin–orbit coupling.", "The remaining notes are on the crystal's structure and ground state.", "Where empty 5f levels set the gap, that in r²SCAN can be far narrower than a hybrid functional's, and we haven't tested it against measurement.", "With spin–orbit coupling a gap in r²SCAN is usually too narrow, so it needn't be nearer the real one than the gap without."], "structure": {"cell": {"a": 11.642, "b": 5.368, "c": 8.045, "beta": 111.25}, "sites": [["Cd", "8f", 0.1503, 0.4813, 0.2776], ["U", "4a", 0, 0, 0], ["O", "4e", 0, 0.1943, 0.25], ["O", "8f", 0.0906, 0.2954, 0.9681], ["O", "8f", 0.1656, 0.1723, 0.6377]], "relaxed_in": "r²SCAN", "starting_structure": "a calculated one from the Materials Project"}, "values": {"static_permittivity": 14.4, "electronic_permittivity": 4.48, "ionic_permittivity": 9.91, "refractive_index": 2.12, "principal_refractive_indices": [2.07, 2.134, 2.143], "birefringence": 0.073, "reflectance_below_the_gap": 0.128, "electronic_polarisability_Å3_per_formula_unit": 15.0, "static_permittivity_tensor": [[11.8, 0, -0.3], [0, 13.6, 0], [-0.3, 0, 17.7]], "electronic_permittivity_tensor": [[4.52, 0, 0.13], [0, 4.56, 0], [0.13, 0, 4.35]], "born_charges_e": [{"site": "Cd", "mean": 2.57, "tensor": [[2.65, -0.22, 0.08], [0.04, 2.71, 0.27], [0.07, -0.14, 2.34]]}, {"site": "U", "mean": 5.83, "tensor": [[5.7, -0.29, 0.29], [0.27, 6.08, 0.1], [0.4, -0.14, 5.72]]}, {"site": "O1", "mean": -2.44, "tensor": [[-1.62, 0, 1.04], [0, -2.21, 0], [0.98, 0, -3.48]]}, {"site": "O2", "mean": -2.08, "tensor": [[-1.81, -1.2, 0.31], [-1.3, -2.86, 0.2], [0.36, 0.38, -1.58]]}, {"site": "O3", "mean": -2.18, "tensor": [[-2.88, -0.59, -1.05], [-0.55, -1.78, -0.5], [-1.12, -0.7, -1.88]]}], "infrared_active_frequencies_cm-1": [65, 69, 79, 101, 127, 145, 147, 149, 165, 197, 203, 235, 247, 266, 279, 331, 378, 428, 434, 450, 513, 587, 617, 627], "permittivity_that_each_adds": [0.03, 1.1, 0.34, 0.86, 0.27, 0.37, 0.39, 0.68, 0.5, 1.36, 0.01, 0.05, 0.19, 0.36, 0.02, 0.42, 0.63, 0.11, 0.29, 0.36, 0.93, 0.0, 0.21, 0.42], "other_optical_frequencies_cm-1": [32, 68, 101, 106, 122, 145, 192, 195, 208, 220, 223, 240, 361, 369, 389, 409, 469, 482, 487, 716, 719], "highest_polar_longitudinal_frequency_cm-1": 734}, "ground_state": {"method": "r²SCAN", "program": "dft", "energy_above_hull_meV_per_atom": 22, "magnetic_order": "none"}, "notes_on_the_results": {"notes": ["Of the 9.91 that the ions add to the mean permittivity, 1.36 comes from the vibration at 197 cm⁻¹ (kinetic energy 72% O and 24% U), 1.10 from that at 69 cm⁻¹ (53% U, 24% O and 23% Cd) and 0.93 from that at 513 cm⁻¹ (93% O). The polar vibrations' mean frequency, weighted by what each adds and taken over inverse squares, is 136 cm⁻¹.", "The lowest optical vibration's kinetic energy is 87% Cd and 13% O, and the highest one's 100% O.", "The structure's symmetry forbids piezoelectricity."]}, "run_times": {"this_property": ["r²SCAN DFPT Γ-point phonons, permittivity and Born charges with their ground state (16 atoms, 72 k-points, 288-point k-mesh for the field's response in a reduced basis): 12 min on 16 vCPUs (AMD EPYC)."]}}